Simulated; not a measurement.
{"formula": "Sc4Ti3O12", "space_group": "P1", "property": "refractive index and optical absorption", "method": {"name": "r²SCAN by independent particles, moved to HSE06's gap, without excitons, local fields, phonons or spin–orbit coupling", "program": "dft", "known_error": "In our tests on 54 crystals with direct gaps over 1.2 eV, it missed the refractive index measured below the gap by 3% on average, while Abbe numbers were about a quarter too high, and absorption near the edge was often only half the measured."}, "notes": ["The onsets share the error of HSE06's gap. In our tests on 35 oxides of early transition metals to which it gave over 4 eV, HSE06's gap was always wider than the measured one, mostly an edge of absorption, by 1.0 eV on average.", "Coordinates of k are in the reciprocal axes of the conventional cell.", "The remaining notes are on the crystal's structure and ground state.", "In a wide-gap oxide of Ti, V, Nb, Ta, Mo or W, the gap in r²SCAN is typically 0 to 15% below the measured edge of absorption, by our tests."], "structure": {"cell": {"a": 5.9, "b": 5.964, "c": 6.047, "alpha": 99.46, "beta": 99.46, "gamma": 99.24}, "sites": [["Sc", "1a", 0, 0, 0], ["Sc", "1a", 0.0886, 0.558, 0.2517], ["Sc", "1a", 0.5379, 0.2987, 0.1929], ["Sc", "1a", 0.6966, 0.8259, 0.48], ["Ti", "1a", 0.2371, 0.0823, 0.5354], ["Ti", "1a", 0.3799, 0.6952, 0.8723], ["Ti", "1a", 0.7578, 0.3969, 0.7301], ["O", "1a", 0.0672, 0.5952, 0.8982], ["O", "1a", 0.2058, 0.2609, 0.2992], ["O", "1a", 0.3013, 0.7736, 0.5581], ["O", "1a", 0.3523, 0.9964, 0.9845], ["O", "1a", 0.4299, 0.3696, 0.7609], ["O", "1a", 0.4641, 0.6295, 0.1806], ["O", "1a", 0.5732, 0.1259, 0.4758], ["O", "1a", 0.7017, 0.7489, 0.8107], ["O", "1a", 0.8083, 0.2816, 0.0219], ["O", "1a", 0.8169, 0.5036, 0.4576], ["O", "1a", 0.967, 0.869, 0.2859], ["O", "1a", 0.9871, 0.1099, 0.6848]], "relaxed_in": "r²SCAN", "starting_structure": "a calculated one from the Alexandria database"}, "values": {"refractive_index_at_long_wavelengths": 2.2, "electronic_permittivity": 4.82, "refractive_index_at_589_nm": 2.26, "refractive_index_at_589_nm_by_polarisation": {"at 41° from c": 2.22, "at 35° from b": 2.26, "at 49° from a": 2.3}, "birefringence_at_long_wavelengths": 0.072, "birefringence_at_589_nm": 0.08, "abbe_number": 27, "onset_of_direct_absorption_at_1_per_μm_eV": 4.71, "onset_above_band_gap_eV": 0.15, "onset_of_direct_absorption_at_10_per_μm_eV": 4.85, "direct_absorption_at_589_nm_per_μm": 0, "efficiency_of_an_ideal_solar_cell_0.5_μm_thick_by_direct_absorption_percent": 0.0}, "ground_state": {"method": "r²SCAN", "program": "dft", "energy_above_hull_meV_per_atom": 16, "magnetic_order": "none"}, "notes_on_the_results": {"notes": ["Every transition is moved up by 1.25 eV, which makes the least direct gap 4.68 eV, as in HSE06. The band gap in HSE06 is 4.56 eV, and without phonons nothing is absorbed between the two.", "The transition across r²SCAN's least direct gap, at a point near k = (0.38, −0.28, 0), is weak: its Kane energy 2|p|²/m is 0.07 eV, as a mean over polarisations. The first transition at that point whose mean Kane energy is 1 eV or more lies 2.46 eV higher.", "Some polarisation reaches 1 per μm at 4.68 eV, and at 4.77 eV all of them do, a spread of 0.09 eV.", "Up to 12 eV, the mean ε₂, smoothed, has a peak of 7.3 at 8.7 eV."]}, "run_times": {"this_property": ["HSE06 single point with band energies (19 atoms, 36 k-points, bands at 6 k-points): 81 s on 16 vCPUs (AMD EPYC).", "r²SCAN single point with independent-particle optics, 2 runs (19 atoms, 96 k-points): 18 s (1 k-point for the optics, 63 empty bands) and 3.5 min (84 empty bands) on 16 vCPUs (AMD EPYC).", "Together these used 82 vCPU-minutes."]}}